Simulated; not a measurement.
{"formula": "Ca2Al2O5", "space_group": "Fmmm", "property": "point defect", "of": {"defect": "Ca on Al's site", "site": ["Al", "8g", 0.3232, 0, 0]}, "method": {"name": "HSE06 supercell at one k-point, with the atoms held where r²SCAN left them after a search in PBEsol, and corrected for its size", "program": "VASP 6.6.1, with our DFT code for the band gap and the permittivities, and pydefect 0.10.1 for the correction", "known_error": "This sort of defect wasn't checked systematically, but donors' levels deeper than 0.1 eV were 0.3 eV from measured ones on average, and anion vacancies' 0.5 eV; it binds localised holes less deeply than our study in r²SCAN, by up to 2 eV in the widest gaps."}, "notes": ["Charges from +1 to −1 were calculated, in a supercell of 90 atoms whose images lie 11.0 Å apart. There, at one mean-value k-point, away from Γ, VASP relaxed eleven defect structures with PBEsol, and then, with r²SCAN, the best at each charge that the defect held. A relaxation stops, often at its first step in the second functional, once it is predicted to gain under 4 meV more in the first or 8 meV in the second, and that gain is counted. One that runs out of steps may have up to 50 meV left. The size correction (after Kumagai and Oba) uses a static permittivity of 9.8 to 11.7 by axis. Of two sites it is on the one that is lowest at a charge of −1, by 0.84 eV in PBEsol. Its other charges were started only there, and on another site its levels may differ.", "This Ca has no valence electron left to give once the defect's charge is −1, so at +1 the further holes are on the host's atoms. Only the nearest neighbours are listed, so longer bonds may be left out.", "The remaining notes are on the crystal's structure and ground state.", "The crystal lies 28 meV per atom above another structure of this formula, a measured one (COD 9002389) in space group Ima2.", "The gap in r²SCAN is typically 20 to 30% too narrow, by our tests."], "caution": "Some of these results are doubtful; see the notes after them.", "structure": {"cell": {"a": 7.439, "b": 7.616, "c": 14.447}, "sites": [["Ca", "16m", 0, 0.227, 0.1437], ["Al", "8d", 0.25, 0, 0.25], ["Al", "8g", 0.3232, 0, 0], ["O", "8f", 0.25, 0.25, 0.25], ["O", "8h", 0, 0.3356, 0], ["O", "8i", 0, 0, 0.2619], ["O", "16n", 0.2185, 0, 0.1082]], "relaxed_in": "r²SCAN", "starting_structure": "a calculated one from the Alexandria database"}, "values": {"host_band_gap_eV": 5.16, "stable_charges": [1, 0, -1], "further_charges_may_be_stable": true, "transition_levels": [{"charges": "+1/0", "above_valence_band_eV": 0.24, "below_conduction_band_eV": 4.92}, {"charges": "0/-1", "above_valence_band_eV": 0.69, "below_conduction_band_eV": 4.47}]}, "ground_state": {"method": "r²SCAN", "program": "our DFT code", "energy_above_hull_meV_per_atom": 28, "magnetic_order": "none"}, "notes_on_the_results": {"notes": ["VASP then ran HSE06 on three of the defect's structures and on the perfect cell, with the atoms held. Those are the states that were stable in r²SCAN or might become so, and the hybrid hasn't tested any other charge. The valence-band top is the perfect cell's highest level, moved by r²SCAN's step from its k-point to the true top, and the gap of 5.2 eV is HSE06's by our DFT code.", "As the Fermi level rises through the gap, the defect's charge goes from +1 to 0, then −1. (+1/0) lies 0.24 eV above the valence-band top and 4.92 eV below the conduction-band bottom. (0/−1) lies 0.69 eV above the valence-band top and 4.47 eV below the conduction-band bottom.", "Counting from the valence-band top, the study from r²SCAN's energies, in the same gap, has (0/−1) at 1.31 eV. That study's energy at a charge of 0 isn't plain r²SCAN's, whose self-interaction tends to spread a carrier. The trapped hole's energy is taken from its orbital, as calculated in the same structure without that carrier.", "At a charge of −1, it has 4 O at 2.07 to 2.27 Å, where Al had 4 O at 1.75 to 1.82 Å, and lies 0.3 Å off the site. At a charge of 0, with one unpaired electron and 88% of the atoms' spin on two O, it has 4 O at 2.06 to 2.26 Å, where Al had 4 O at 1.75 to 1.82 Å, and lies 0.4 Å off the site. At a charge of +1, it has 3 O at 2.05 to 2.29 Å, where Al had 4 O at 1.75 to 1.82 Å (of which 1 O is now 3.30 Å away), and lies 1.0 Å off the site, and one O atom has moved 2.5 Å off its site, and two O have formed a bond of 1.50 Å.", "At a charge of +1, HSE06 leaves a force of 0.8 eV/Å, net of any in the perfect cell, on an atom, so that state might gain up to some tenths of an eV by relaxing. With self-interaction taken out, the study in r²SCAN traps a hole 1.31 eV from the valence-band top, at a charge of 0. Methods can differ by half an eV or more on such a carrier, even on one structure.", "No starting structure put a second hole into the first one's distortion, so a state with two may lie lower than any here, which would deepen its level or add one.", "In the study in r²SCAN, the last hole at a charge of +1 is bound hardly more deeply, if at all, than one that traps itself in the perfect crystal, which gains 0.36 eV with its self-interaction avoided. So it may belong or pass to the host, and that charge may not be stable. HSE06 often makes so wide a gap too narrow, by a few tenths of an eV or, in the widest, by over 2 eV, so levels may lie further from one edge or both than is given, and one just inside the true gap may be missed."]}, "run_times": {"this_property": ["Our DFT code, r²SCAN single point (18 atoms, 45 k-points): 8 s on 4 vCPUs (AMD EPYC).", "Our DFT code, HSE06 single point (18 atoms, 32 k-points): 25 s on 16 vCPUs (AMD EPYC).", "Our DFT code, r²SCAN single point with band energies (18 atoms, 96 k-points, bands at 4 k-points): 15 s on 4 vCPUs (AMD EPYC).", "Our DFT code, r²SCAN DFPT Γ-point phonons, permittivity and Born charges with their ground state (18 atoms, 45 k-points, further k-points of its own for the field's response): 24 s on 16 vCPUs (AMD EPYC).", "pydefect, finite-size charge corrections, 19 runs: 2 to 3 s each on 4 vCPUs, summing to 44 s.", "Its runs, timed or not, include those on the perfect crystal, and the semilocal search for the defect's structures."]}}